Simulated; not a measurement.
{"formula": "C12H13N3O2S", "space_group": "P-1", "property": "refractive index and optical absorption", "method": {"name": "r²SCAN+rVV10 by independent particles, moved to HSE06's gap, without excitons, local fields, phonons or spin–orbit coupling", "program": "dft", "known_error": "In our tests on three crystals of molecules or rare-gas atoms the refractive index was 6 to 9% too high, partly because their relaxed cells are denser than the measured ones."}, "notes": ["Local fields, which are strong in a molecule or a molecular ion, would lower the index most along its bonds, and can halve the birefringence, though they hardly changed a carbonate's.", "The onsets rest on HSE06's gap, which is too narrow in such crystals, and leave out excitons, which lower a real edge and so take back much of that error, or reverse it. In our two tests, that gap lay 0.3 and 0.4 eV above the measured edge of absorption.", "Coordinates of k are in the reciprocal axes of the conventional cell.", "The remaining notes are on the crystal's structure and ground state.", "In a crystal of molecules, the gap in r²SCAN+rVV10 was typically 35 to 45% narrower than by G₀W₀ in our tests."], "values": {"refractive_index_at_long_wavelengths": 1.8, "electronic_permittivity": 3.23, "refractive_index_at_589_nm": 1.85, "refractive_index_at_589_nm_by_polarisation": {"at 36° from b": 1.65, "at 18° from c": 1.85, "at 52° from a": 2.04}, "birefringence_at_long_wavelengths": 0.336, "birefringence_at_589_nm": 0.396, "abbe_number": 18, "onset_of_direct_absorption_at_1_per_μm_eV": 4.03, "onset_above_band_gap_eV": 0.27, "onset_of_direct_absorption_at_10_per_μm_eV": 4.09, "direct_absorption_at_589_nm_per_μm": 0, "efficiency_of_an_ideal_solar_cell_0.5_μm_thick_by_direct_absorption_percent": 0.0}, "structure": {"cell": {"a": 6.563, "b": 8.307, "c": 11.289, "alpha": 97.73, "beta": 102.58, "gamma": 100.15}, "sites": [["C", "2i", 0.0242, 0.2836, 0.2194], ["C", "2i", 0.0174, 0.7027, 0.9051], ["C", "2i", 0.0706, 0.8597, 0.7453], ["C", "2i", 0.1512, 0.8313, 0.9955], ["C", "2i", 0.2045, 0.9881, 0.835], ["C", "2i", 0.2023, 0.8133, 0.1285], ["C", "2i", 0.2425, 0.975, 0.9588], ["C", "2i", 0.3477, 0.5015, 0.3099], ["C", "2i", 0.3379, 0.2768, 0.6055], ["C", "2i", 0.3408, 0.4639, 0.7727], ["C", "2i", 0.4583, 0.4492, 0.2229], ["C", "2i", 0.4578, 0.647, 0.3975], ["H", "2i", 0.0544, 0.4111, 0.0689], ["H", "2i", 0.0407, 0.8694, 0.6485], ["H", "2i", 0.0434, 0.7818, 0.373], ["H", "2i", 0.0614, 0.7523, 0.1547], ["H", "2i", 0.098, 0.4437, 0.388], ["H", "2i", 0.2769, 0.1, 0.8075], ["H", "2i", 0.2668, 0.9454, 0.3996], ["H", "2i", 0.2536, 0.1667, 0.5378], ["H", "2i", 0.2659, 0.9343, 0.1885], ["H", "2i", 0.2566, 0.5067, 0.8393], ["H", "2i", 0.3232, 0.7381, 0.1465], ["H", "2i", 0.3463, 0.0761, 0.0284], ["H", "2i", 0.3879, 0.3376, 0.1547], ["O", "2i", 0.1996, 0.6181, 0.5417], ["O", "2i", 0.4929, 0.1393, 0.404], ["N", "2i", 0.1512, 0.4179, 0.3108], ["N", "2i", 0.1849, 0.8525, 0.4324], ["N", "2i", 0.2355, 0.3285, 0.6881], ["S", "2i", 0.3379, 0.7457, 0.5039]], "relaxed_in": "r²SCAN+rVV10", "starting_structure": "a measured one from the Crystallography Open Database"}, "ground_state": {"method": "r²SCAN+rVV10", "program": "dft", "energy_above_hull_meV_per_atom": 214, "magnetic_order": "none"}, "notes_on_the_results": {"notes": ["Every transition is moved up by 0.72 eV, which makes the least direct gap 4.03 eV, as in HSE06. The band gap in HSE06 is 3.76 eV, and without phonons nothing is absorbed between the two.", "The transition across r²SCAN+rVV10's least direct gap, at a point near k = (−0.43, 0.04, 0.49), is weak: its Kane energy 2|p|²/m is 0.34 eV, as a mean over polarisations. The first transition at that point whose mean Kane energy is 1 eV or more lies 0.09 eV higher. But absorption is strong just above that gap, so the transition across the least direct gap doesn't describe the edge.", "Some polarisation reaches 1 per μm at 4.03 eV, and at 4.27 eV all of them do, a spread of 0.24 eV. The first polarisation lies at 52° from b and the last at 43° from b, 90° apart.", "Up to 11 eV, the mean ε₂, smoothed by 0.1 eV, has peaks of 3.4 at 4.3 eV and 3.9 at 6.0 eV.", "The remaining notes are on the crystal's structure and ground state.", "Its volume ends 7% smaller than in the measured structure from which it began. The calculation leaves out thermal and zero-point expansion."]}, "run_times": {"this_property": ["HSE06 single point with band energies (62 atoms, 12 k-points, bands at 7 k-points): 64 s on 16 vCPUs (Intel Xeon).", "r²SCAN+rVV10 single point with independent-particle optics (62 atoms, 36 k-points, 239 bands, k·p interpolation between the k-points): 98 s on 16 vCPUs (Intel Xeon).", "r²SCAN+rVV10 single point with independent-particle optics (62 atoms, 36 k-points, 1 k-point for the optics, 86 empty bands): 76 s on 16 vCPUs (Intel Xeon).", "Together these used 63 vCPU-minutes."]}}